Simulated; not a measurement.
{"formula": "C9H9N5O3", "space_group": "Cc", "property": "electric field gradients and quadrupole couplings", "method": {"name": "r²SCAN+rVV10", "program": "dft", "known_error": "In our tests on 74 crystals, 83 quadrupole couplings of various elements lay typically 10% from the measured ones, and within 25% four times in five, though small ones can be far off."}, "notes": ["The gradients are for atoms at rest. Vzz is the tensor's principal value of largest size. A coupling is the size of eQVzz/h, for the isotope's tabulated quadrupole moment Q (Stone, IAEA, INDC(NDS)-0833, 2021). A site's number counts its element's sites in the structure's order.", "Our tests had no ²H, and no ¹⁴N in a molecule. Where water or a CH₃, NH₃ or NH₄ group turns, a measured coupling is an average, and can be far smaller.", "The remaining notes are on the crystal's structure and ground state.", "In a crystal of molecules, the gap in r²SCAN+rVV10 was typically 35 to 45% narrower than by G₀W₀ in our tests."], "caution": "Some of these results are doubtful; see the notes after them.", "values": {"sites": {"C1": {"Vzz_1e21_V_per_m2": -3.05, "asymmetry": 0.77}, "C2": {"Vzz_1e21_V_per_m2": -2.17, "asymmetry": 0.08}, "C3": {"Vzz_1e21_V_per_m2": 3.44, "asymmetry": 0.27}, "C4": {"Vzz_1e21_V_per_m2": -2.63, "asymmetry": 0.86}, "C5": {"Vzz_1e21_V_per_m2": -2.72, "asymmetry": 0.1}, "C6": {"Vzz_1e21_V_per_m2": 2.94, "asymmetry": 0.01}, "C7": {"Vzz_1e21_V_per_m2": 3.48, "asymmetry": 0.2}, "C8": {"Vzz_1e21_V_per_m2": 3.2, "asymmetry": 0.25}, "C9": {"Vzz_1e21_V_per_m2": 3.24, "asymmetry": 0.17}, "H1": {"Vzz_1e21_V_per_m2": 2.49, "asymmetry": 0.03, "isotope": "2H", "quadrupole_coupling_size_MHz": 0.172, "highest_NQR_line_MHz": 0.13}, "H2": {"Vzz_1e21_V_per_m2": 2.85, "asymmetry": 0.07, "isotope": "2H", "quadrupole_coupling_size_MHz": 0.197, "highest_NQR_line_MHz": 0.151}, "H3": {"Vzz_1e21_V_per_m2": 2.76, "asymmetry": 0.23, "isotope": "2H", "quadrupole_coupling_size_MHz": 0.191, "highest_NQR_line_MHz": 0.154}, "H4": {"Vzz_1e21_V_per_m2": 2.91, "asymmetry": 0.08, "isotope": "2H", "quadrupole_coupling_size_MHz": 0.201, "highest_NQR_line_MHz": 0.155}, "H5": {"Vzz_1e21_V_per_m2": 2.8, "asymmetry": 0.03, "isotope": "2H", "quadrupole_coupling_size_MHz": 0.193, "highest_NQR_line_MHz": 0.146}, "H6": {"Vzz_1e21_V_per_m2": 2.87, "asymmetry": 0.04, "isotope": "2H", "quadrupole_coupling_size_MHz": 0.198, "highest_NQR_line_MHz": 0.151}, "H7": {"Vzz_1e21_V_per_m2": 2.58, "asymmetry": 0.25, "isotope": "2H", "quadrupole_coupling_size_MHz": 0.178, "highest_NQR_line_MHz": 0.145}, "H8": {"Vzz_1e21_V_per_m2": 2.91, "asymmetry": 0.08, "isotope": "2H", "quadrupole_coupling_size_MHz": 0.201, "highest_NQR_line_MHz": 0.155}, "H9": {"Vzz_1e21_V_per_m2": 2.81, "asymmetry": 0.05, "isotope": "2H", "quadrupole_coupling_size_MHz": 0.194, "highest_NQR_line_MHz": 0.148}, "O1": {"Vzz_1e21_V_per_m2": -22.4, "asymmetry": 0.63, "isotope": "17O", "quadrupole_coupling_size_MHz": 13.9, "highest_NQR_line_MHz": 3.9}, "O2": {"Vzz_1e21_V_per_m2": 15.8, "asymmetry": 0.9, "isotope": "17O", "quadrupole_coupling_size_MHz": 9.77, "highest_NQR_line_MHz": 2.63}, "O3": {"Vzz_1e21_V_per_m2": -21.7, "asymmetry": 0.74, "isotope": "17O", "quadrupole_coupling_size_MHz": 13.5, "highest_NQR_line_MHz": 3.72}, "N1": {"Vzz_1e21_V_per_m2": -6.47, "asymmetry": 0.67, "Vzz_axis": "at 89° to its shortest bond (to C)", "isotope": "14N", "quadrupole_coupling_size_MHz": 3.2, "highest_NQR_line_MHz": 2.93}, "N2": {"Vzz_1e21_V_per_m2": -7.84, "asymmetry": 0.66, "Vzz_axis": "at 39° to its shortest bond (to C)", "isotope": "14N", "quadrupole_coupling_size_MHz": 3.87, "highest_NQR_line_MHz": 3.54}, "N3": {"Vzz_1e21_V_per_m2": -2.63, "asymmetry": 0.06, "Vzz_axis": "at 60° to its shortest bond (to O)", "isotope": "14N", "quadrupole_coupling_size_MHz": 1.3, "highest_NQR_line_MHz": 0.994}, "N4": {"Vzz_1e21_V_per_m2": -8.25, "asymmetry": 0.65, "Vzz_axis": "at 39° to its shortest bond (to C)", "isotope": "14N", "quadrupole_coupling_size_MHz": 4.08, "highest_NQR_line_MHz": 3.72}, "N5": {"Vzz_1e21_V_per_m2": -13.1, "asymmetry": 0.82, "Vzz_axis": "at 60° to the line to its nearest atom, an H", "isotope": "14N", "quadrupole_coupling_size_MHz": 6.46, "highest_NQR_line_MHz": 6.16}}}, "structure": {"cell": {"a": 6.706, "b": 20.853, "c": 7.221, "beta": 94.86}, "sites": [["C", "4a", 0, 0.0081, 0], ["C", "4a", 0.0303, 0.3364, 0.6808], ["C", "4a", 0.0664, 0.0548, 0.4909], ["C", "4a", 0.114, 0.3583, 0.1535], ["C", "4a", 0.1459, 0.2562, 0.8475], ["C", "4a", 0.1831, 0.4742, 0.0899], ["C", "4a", 0.2486, 0.4106, 0.0892], ["C", "4a", 0.309, 0.4764, 0.5471], ["C", "4a", 0.4395, 0.3963, 0.0377], ["H", "4a", 0.0264, 0.3781, 0.262], ["H", "4a", 0.0345, 0.4849, 0.1298], ["H", "4a", 0.1914, 0.2991, 0.3506], ["H", "4a", 0.1777, 0.2248, 0.9644], ["H", "4a", 0.2162, 0.0656, 0.4548], ["H", "4a", 0.2651, 0.4266, 0.5522], ["H", "4a", 0.3622, 0.1905, 0.5598], ["H", "4a", 0.4528, 0.1198, 0.1412], ["H", "4a", 0.4912, 0.3471, 0.0419], ["O", "4a", 0.0855, 0.115, 0.9986], ["O", "4a", 0.2262, 0.3055, 0.2206], ["O", "4a", 0.2999, 0.0464, 0.909], ["N", "4a", 0.0409, 0.3119, 0.855], ["N", "4a", 0.1233, 0.2984, 0.5725], ["N", "4a", 0.1365, 0.06, 0.966], ["N", "4a", 0.1971, 0.2475, 0.6784], ["N", "4a", 0.4593, 0.1584, 0.505]], "relaxed_in": "r²SCAN+rVV10", "starting_structure": "a measured one from the Crystallography Open Database"}, "ground_state": {"method": "r²SCAN+rVV10", "program": "dft", "energy_above_hull_meV_per_atom": 399, "magnetic_order": "none"}, "notes_on_the_results": {"notes": ["By Löwdin's projections, N2's p orbital along the axis of Vzz holds 1.50 electrons, and the two across it 1.14 each on average; N4's p orbital along the axis of Vzz holds 1.52 electrons, and the two across it 1.13 each on average; N5's p orbital along the axis of Vzz holds 1.75 electrons, and the two across it 1.11 each on average. These counts move charge from anions to cations, so they compare only between sites with like neighbours, and to about 0.03 electron. In our tests such counts followed large changes of a gradient, but not always those of about 10%.", "Where the asymmetry is near 1, Vzz's sign and axis say little."]}, "run_times": {"this_property": ["r²SCAN+rVV10 single point with electric field gradients (52 atoms, 80 k-points): 32 s on 16 vCPUs (Intel Xeon).", "r²SCAN+rVV10 single point (52 atoms, 80 k-points): 51 s on 16 vCPUs (AMD EPYC).", "Together these used 22 vCPU-minutes."]}}